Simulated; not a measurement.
{"formula": "Al2O3", "space_group": "Ia-3", "property": "refractive index and optical absorption", "method": {"name": "r²SCAN by independent particles, moved to HSE06's gap, without excitons, local fields, phonons or spin–orbit coupling", "program": "dft", "known_error": "In our tests on 54 crystals with direct gaps over 1.2 eV, it missed the refractive index measured below the gap by 3% on average, while Abbe numbers were about a quarter too high, and absorption near the edge was often only half the measured."}, "notes": ["The onsets share the error of HSE06's gap. In our tests on 19 crystals other than halides to which it gave over 6 eV, HSE06 missed the measured gap, mostly an edge of absorption, by 0.65 eV on average, and was usually too narrow.", "The remaining notes are on the crystal's structure and ground state.", "The gap in r²SCAN is typically 20 to 30% too narrow, by our tests."], "structure": {"cell": {"a": 8.886}, "sites": [["Al", "8a", 0, 0, 0], ["Al", "24d", 0.2877, 0, 0.25], ["O", "48e", 0.0903, 0.1391, 0.6361]], "relaxed_in": "r²SCAN", "starting_structure": "a calculated one from the Alexandria database"}, "values": {"refractive_index_at_long_wavelengths": 1.7, "electronic_permittivity": 2.91, "refractive_index_at_589_nm": 1.72, "abbe_number": 87, "onset_of_direct_absorption_at_1_per_μm_eV": 7.36, "onset_above_band_gap_eV": 0.04, "onset_of_direct_absorption_at_10_per_μm_eV": 8.1, "direct_absorption_at_589_nm_per_μm": 0, "efficiency_of_an_ideal_solar_cell_0.5_μm_thick_by_direct_absorption_percent": 0.0}, "measured": ["Measured on Al2O3 (phase not stated): electronic permittivity 3.05.", "Measured on Al2O3 (R-3c): electronic permittivity 3.1 (single crystal, 300 K).", "Measured on Al2O3 (phase not stated): refractive index 1.77 (artificial alumina, 99.98% pure).", "Measured on Al2O3 (ruby, R-3c): refractive index 1.77 (ruby).", "Measured on Al2O3 (phase not stated): refractive index 1.8 (at 589 nm)."], "ground_state": {"method": "r²SCAN", "program": "dft", "energy_above_hull_meV_per_atom": 40, "magnetic_order": "none"}, "notes_on_the_results": {"notes": ["Every transition is moved up by 1.01 eV, which makes the least direct gap 7.35 eV, as in HSE06. The band gap in HSE06 is 7.32 eV, and without phonons nothing is absorbed between the two.", "The transition across r²SCAN's least direct gap, at Γ, is allowed: its Kane energy 2|p|²/m is 8.25 eV, as a mean over polarisations. That is summed over the 3 transitions within about 0.03 eV of the lowest.", "Up to 14 eV, the mean ε₂, smoothed by 0.1 eV, has a peak of 4.2 at 13.1 eV.", "The remaining notes are on the crystal's structure and ground state.", "The crystal lies 40 meV per atom above another structure of this formula, a measured one (COD 2300448) in space group R-3c."]}, "run_times": {"this_property": ["HSE06 single point with band energies (40 atoms, 3×3×3 k-mesh, bands at 4 k-points): 19 s on 16 vCPUs (AMD EPYC).", "r²SCAN single point with independent-particle optics (40 atoms, 4×4×4 k-mesh, 192 bands, k·p interpolation between the k-points): 44 s on 4 vCPUs (AMD EPYC).", "r²SCAN single point with independent-particle optics (40 atoms, 4×4×4 k-mesh, 1 k-point for the optics, 67 empty bands): 16 s on 4 vCPUs (AMD EPYC).", "Together these used 9.1 vCPU-minutes."]}}